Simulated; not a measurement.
{"formula": "LaYCo2Si2", "space_group": "P4mm", "property": "altermagnetism and spin splitting", "method": {"name": "r²SCAN", "program": "dft", "known_error": "Its classing of a given order agreed with a second analysis for all 137 antiferromagnets in our tests, so it is as sure as the calculated order and structure."}, "notes": ["These values belong to the calculated collinear order, which may well not be the real one, and another order would have others.", "In the calculated order, spins are opposed in half of the Co–Co pairs at 2.85 Å and in all at 4.03 Å. The real crystal's pattern can be another.", "The remaining notes are on the crystal's structure and ground state.", "r²SCAN puts the magnetic metals Cr, Fe and Co too low in energy beside many of their compounds, so one that has been made can seem unstable, most of all where that element is among its competing phases.", "r²SCAN can give a metal moments that are too large, or that the real one lacks, and can choose the wrong order."], "caution": "The crystal's structure or ground state is in some doubt; see the notes after the results.", "structure": {"cell": {"a": 4.032, "c": 6.97}, "sites": [["La", "1a", 0, 0, 0], ["Y", "1b", 0.5, 0.5, 0.3839], ["Co", "2c", 0.5, 0, 0.674], ["Si", "1a", 0, 0, 0.5021], ["Si", "1b", 0.5, 0.5, 0.8408]], "relaxed_in": "r²SCAN", "starting_structure": "a calculated one from the Open Quantum Materials Database"}, "values": {"is_altermagnet": false, "largest_spin_moment_within_a_sphere_μB": 0.86, "best_other_order_less_best_altermagnet_meV_per_magnetic_atom": -86}, "ground_state": {"method": "r²SCAN", "program": "dft", "energy_above_hull_meV_per_atom": 13, "magnetic_order": "antiferromagnetic", "kind_of_order_is_decided_in_this_method": false}, "notes_on_the_results": {"notes": ["It isn't an altermagnet, since a translation takes one spin's atoms to the other's, which makes the two spins' bands the same at every k-point. Of the orders that were searched, the best altermagnet lies 86 meV per Co higher. That compares the best order of each sort on the structure and k-points of the search's rougher runs, and so leaves out what each gains by relaxing.", "The remaining notes are on the crystal's structure and ground state.", "The magnetic order is undecided, since the lowest states are too close to rank with confidence.", "In its magnetic order, a distortion strains the crystal by up to 1.0%, which is averaged out in the structure that is given."]}}